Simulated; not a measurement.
{"what": "Modifying a surface, as before an etch: H replaced by F, on Si(111), with one H on each top Si atom", "coverage": "3 exchanges in the cell, which is 2.6 per nm², or 1/3 for each (1×1) cell of the unreconstructed face", "series": "The coverage changes, through 1, 3, 6 and 9 in the cell.", "method": "Plane-wave PAW DFT in our DFT code, with a smooth cutoff centred on 570 eV, a Γ-centred 3×3 mesh, a dipole correction, and Gaussian smearing of 0.02 eV, extrapolated to zero. Slabs and gases were relaxed in r²SCAN+rVV10. RPBE, rev-vdW-DF2 and HSE06 are single points on the r²SCAN+rVV10 structures and lattice, and of those only rev-vdW-DF2 has dispersion. The cell keeps the untreated lattice, so a modified layer can be strained. Energies have no zero-point, thermal or spin–orbit terms, and none is a barrier. Each slab's energy had a search for lower electronic states, spin-polarised ones included (a lighter one in HSE06). Each gas is the lowest of a few shapes, in each functional's own lowest spin, which needn't be the measured ground state.", "starting_surface": "H₁₈Si₅₄, over 115.2 Å². The slab was cut from the bulk crystal, with 3 bilayers and an H-capped back. The lowest bilayer and its H are held.", "search": "Basin hopping with short anneals, on the learned potentials PET-MAD-XS and PET-MAD-S (1.6), which have no spin, tried 7,009 structures, with the added atoms on the surface, in its bonds and beneath it. The lowest structures on like materials and with other added elements were also tried here, first on a learned potential. The surface's own atoms could move, but none was added or lost beyond the exchange, which fixes only the net composition. A structure didn't count if a molecule had come off (but for a hydride that hydrogen bonds hold), if two like added atoms had bonded, if one lay among the held atoms, or if it stood over 6 Å above the starting top. DFT calculated 3 of them and relaxed 3, with PET-MAD-S choosing the optimiser's steps. The lowest in this cell needn't be the real surface's form, nor one that it can reach.", "known_errors": "This kind's check against measurements passed for structures, and missed for energies and levels. In r²SCAN+rVV10, 25 bond lengths of adatoms on metals, Si and Ge were off by a mean 1.3% (0.03 Å), and the commonest site was right in all 30 layers, though for I on Ni(100) the lowest structure was a rebuilt one, and not the measured overlayer. It overbound H, O, Cl and I on metals by a mean 12% of the bond to the free atom (0.41 eV in 14 cases, against a mark of 8%), and by 28% in the four with a halogen. On those 14, rev-vdW-DF2 erred by 12% and RPBE by 5%. They take the lowest calculated coverage, which can be below the measured one. In r²SCAN+rVV10, eight changes of a work function, ionisation energy or electron affinity were off by a mean 38% (0.51 eV, against a mark of 25%), and 11 of 12 measured signs were right. The largest error was 87% (2.6 eV), for O on diamond, where the search found a rebuilt layer that the real surface needn't have. No binding energy was checked on a semiconductor. Against nine measured enthalpies of reactions among main-group gases, the bare electronic energies were off by a mean 2% (0.16 eV) in r²SCAN+rVV10, 8% in RPBE, 5% in rev-vdW-DF2 and 2% in HSE06. Against four of tungsten's fluorides, which also lack spin–orbit coupling, r²SCAN+rVV10 overbound by a mean 7% (0.9 eV). Removal energies haven't been checked against measurements, and aren't etch rates. They can jump by several eV between coverages, with how well the hole heals. Of about 1,600 whose remaining atoms another calculation also reached, a fifth were over 10% lower with the rest in its lowest known form. RPBE's removal energies can be far below the others'. In one test each on Si, TiN and HfO₂, relaxing the slabs in RPBE at its own volume raised them by 1, 5 and 19% (up to 0.65 eV), which closed under a fifth of that difference. A second search, twice as hard and from another seed, ended over 0.05 eV a cell above or below the first in 3 of 78 plain overlayers, and in 33 of 76 rebuilt layers. Those 33 differed by a median 3% of the mean reaction energy (0.04 eV), and four by over 10%. On the same structures and one k-point, VASP differed from our DFT code by a mean 0.7% in both 173 reaction energies (0.01 eV) and 100 removal energies (0.03 eV).", "lowest_structure_in_r²SCAN+rVV10": "The added atoms lie on the surface, and break none of its back bonds.", "reaction_energies_eV (negative is downhill)": [{"reaction": "H(surface) + HF(g) → F(surface) + H₂(g)", "mean_from_the_starting_surface": {"r²SCAN+rVV10": -1.02, "RPBE": -0.84, "rev-vdW-DF2": -0.98, "HSE06": -0.82}, "methods_on_its_sign": "they agree", "mean_from_1_to_3_in_the_cell": {"r²SCAN+rVV10": -1.01, "RPBE": -0.83, "rev-vdW-DF2": -0.97, "HSE06": -0.81}}, {"reaction": "H(surface) + 1/2 F₂(g) → F(surface) + 1/2 H₂(g)", "mean_from_the_starting_surface": {"r²SCAN+rVV10": -3.83, "RPBE": -3.54, "rev-vdW-DF2": -3.69, "HSE06": -3.73}, "methods_on_its_sign": "they agree"}], "taking_off_an_atom": {"about": "The energy to take one atom of the surface into the gas, alone or with ligands from within 5 Å. PET-MAD-S ranked up to 12 unlike atoms that have enough within that reach, mostly with only their own and the nearest others, and DFT relaxed what the easiest of those left behind. That had no further search, so each value is an upper bound on its reaction's energy in this cell. A lone atom was taken from a modified site. Bonds and moves are net changes, since a like atom can drop into the hole. Only these products were tried.", "from_this_surface": [{"leaves_as": "SiF(g)", "its_unpaired_electrons_in_r²SCAN+rVV10": 1, "energy_eV": {"r²SCAN+rVV10": 6.3, "RPBE": 5.21, "rev-vdW-DF2": 5.66, "HSE06": 6.24}, "methods_on_the_sign": "they agree", "bonds_cut": {"Si–Si": 3}, "its_ligands": "It had 1 of its 1 ligand already.", "atoms_tried": 3, "largest_move_of_the_rest_Å": 0.13, "doubts": ["Some of these results are doubtful; see the notes after them."], "notes_on_the_results": {"doubts": ["It has little or no gap in r²SCAN+rVV10, and the mesh was chosen for a slab with one."]}}, {"leaves_as": "SiF₂(g)", "its_unpaired_electrons_in_r²SCAN+rVV10": 0, "energy_eV": {"r²SCAN+rVV10": 5.9, "RPBE": 5.0, "rev-vdW-DF2": 5.44, "HSE06": 5.8}, "methods_on_the_sign": "they agree", "bonds_cut": {"Si–F": 2, "Si–Si": 3, "Si–H": 1}, "net_bonds_gained_by_the_rest": {"Si–H": 1}, "its_ligands": "It had none of its 2 ligands, and took 2 from other atoms.", "atoms_tried": 1, "largest_move_of_the_rest_Å": 1.95}], "from_the_starting_surface": [{"leaves_as": "SiH(g)", "its_unpaired_electrons_in_r²SCAN+rVV10": 1, "energy_eV": {"r²SCAN+rVV10": 6.97, "RPBE": 5.94, "rev-vdW-DF2": 6.39, "HSE06": 6.96}, "methods_on_the_sign": "they agree", "bonds_cut": {"Si–Si": 3}, "its_ligands": "It had 1 of its 1 ligand already.", "atoms_tried": 2, "largest_move_of_the_rest_Å": 0.11, "doubts": ["Some of these results are doubtful; see the notes after them."], "notes_on_the_results": {"doubts": ["It has little or no gap in r²SCAN+rVV10, and the mesh was chosen for a slab with one."]}}]}, "the_modified_layer": {"about": "All in r²SCAN+rVV10, as means over each group. For the surface's own atoms, two numbers are the values before and after the modification. Bonds are judged by distance. A back bond joins two of the starting surface's atoms, other than H and terminal groups, and counts as broken once it's 25% longer or another atom has gone into it. ICOHP (more negative for a stronger covalent bond, and not a bond energy) and the bond order ICOBI come from our DFT code's own, still provisional projection, and compare only between bonds of the same elements. Bader's charges are left out where their basins are in doubt. Löwdin's depend on the projection, and show only trends.", "added_atoms": [{"atoms": "3 F, bonded to 1 Si", "height_over_those_Å": 1.61, "Bader_charge_e": -0.88, "Löwdin_charge_e": -0.48, "F–Si": {"length_Å": 1.615, "ICOHP_eV": -7.93, "ICOBI": 0.65}}], "lowest_and_highest_added_atom_over_the_starting_top_Å": [0.1, 0.1], "mean_distance_to_the_nearest_like_added_atom_Å": {"F": 6.66}, "the_surface's_atoms": [{"atoms": "3 Si, bonded to 1 F of the added atoms", "rise_Å": -0.02, "Bader_charge_e": [0.67, 0.8], "change_of_Löwdin_charge_e": 0.56, "back_bonds_an_atom": {"before": 3.0, "kept": 3.0}, "kept_back_bonds": {"to": "Si", "length_Å": [2.346, 2.347], "ICOHP_eV": [-5.55, -5.69], "ICOBI": [0.938, 0.9]}}], "broken_back_bonds_in_the_cell": 0}, "levels_eV": {"about": "The edges are the highest filled and lowest empty levels on the mesh, from the vacuum over the top face. The whole slab's are often states of its untreated back, so the upper half's take only levels with a third or more of their weight above about the starting slab's middle, and can jump by 1 eV or more as a level crosses that share. They are a thin slab's, which may be surface states, and aren't the bulk's ionisation energy or electron affinity.", "edges": {"r²SCAN+rVV10": {"before": {"whole_slab": [-4.92, -3.63], "upper_half": [-4.92, -3.63]}, "after": {"whole_slab": [-5.51, -4.25], "upper_half": [-5.51, -4.25]}}, "HSE06": {"before": {"whole_slab": [-5.15, -3.44], "upper_half": [-5.15, -3.44]}, "after": {"whole_slab": [-5.78, -4.1], "upper_half": [-5.78, -4.1]}}}, "rise_of_the_vacuum_level_over_the_held_atoms'_potential": {"r²SCAN+rVV10": 0.62, "RPBE": 0.58, "rev-vdW-DF2": 0.6, "HSE06": 0.66}}, "other_structures": {"others_that_r²SCAN+rVV10_relaxed_to_within_0.01_to_0.2_eV_a_cell": 1, "some_with_other_sites_or_bonds (which needn't be the next lowest)": [{"r²SCAN+rVV10_energy_above_this_one_eV_a_cell": 1.22, "added_atoms": "3 F bonded to 1 Si. Broken bonds of the surface's own: 1. New ones: 1."}]}, "structure": {"about": "Relaxed in r²SCAN+rVV10, in Cartesian Å, and without its 45 deepest atoms.", "cell": [[11.531, 0.0, 0.0], [-5.766, 9.986, 0.0], [0.0, 0.0, 30.0]], "added": ["F 1.92 1.11 12.12", "F 7.69 4.44 12.12", "F 1.92 7.77 12.12"], "others": ["H 5.76 1.11 12.03", "H -1.92 7.77 12.03", "H 0.00 4.44 12.03", "H 3.84 4.44 12.03", "H 5.76 7.77 12.03", "H 9.61 1.11 12.03", "Si 5.76 1.11 10.54", "Si -1.92 7.77 10.54", "Si 0.00 4.44 10.54", "Si 3.84 4.44 10.54", "Si 5.76 7.77 10.54", "Si 9.61 1.11 10.54", "Si 7.69 4.44 10.51", "Si 1.92 1.11 10.51", "Si 1.92 7.77 10.51", "Si 7.69 2.21 9.77", "Si -3.84 8.87 9.77", "Si 1.92 5.54 9.77", "Si -1.92 5.55 9.77", "Si 3.85 2.22 9.77", "Si -0.01 8.88 9.77", "Si 5.76 5.55 9.77", "Si -0.01 2.23 9.77", "Si 3.85 8.88 9.77"]}, "run_times": ["r²SCAN+rVV10 relaxation of the starting surface in our DFT code, with other functionals' single points (72 atoms): 305 s on 16 vCPUs (AMD EPYC).", "r²SCAN+rVV10 relaxations of a gas in our DFT code, with other functionals' single points, 6 runs (2 to 3 atoms): 29 to 1,851 s each on 8 vCPUs (AMD EPYC).", "relaxations with the treatment undone, on the learned potential PET-MAD-S (1.6): 100 s on 16 vCPUs (AMD EPYC).", "r²SCAN+rVV10 relaxations of the surfaces that products leave behind, in our DFT code, with other functionals' single points, 2 runs (69 to 70 atoms): 1,516 to 8,505 s each on 16 vCPUs (AMD EPYC).", "HSE06 single points in our DFT code, from r²SCAN+rVV10's states, 2 runs (70 atoms): 48 to 59 s each on one H200.", "a look for atoms to remove, on the learned potential PET-MAD-S (1.6), 2 runs: 21 to 22 s each on 16 vCPUs (Intel Xeon).", "basin hopping on the learned potentials PET-MAD-XS and PET-MAD-S (1.6), 2 runs (72 atoms): 598 to 1,127 s each on 16 vCPUs (AMD EPYC, Intel Xeon).", "r²SCAN+rVV10 relaxations of a coverage's candidates in our DFT code, with other functionals' single points (72 atoms): 808 s on 16 vCPUs (AMD EPYC).", "relaxations with a learned potential, and not DFT, 2 runs (72 atoms): 1 s each on one shared H100."]}